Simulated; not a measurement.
{"formula": "TiCoZnAl", "space_group": "F-43m", "property": "relaxed structure and formation energy", "method": {"name": "r²SCAN", "program": "dft", "known_error": "On magnetic metals in our tests, it missed measured formation enthalpies by 0.08 eV per atom and volumes by 2% on average. Its competing phases and elements may have used any of our builds. Put on one zero, their energies agreed within 0.13 meV per atom in nine of ten, but about one magnetic run in fifty ended in another state."}, "notes": ["A learned potential took the relaxation's first steps, and DFT finished it. No distortion of lower symmetry was looked for, except any that an order of spins or orbitals brings, so the crystal may be unstable against one.", "The hull is built from a list of measured and predicted phases of these elements, in the same method. Most of those were relaxed by a learned potential and then loosely by DFT, which in a few left the potential's cell as it was.", "In our tests the cohesive energies of 22 transition metals missed by 0.4 eV per atom on average, and a compound carries its elements' errors in proportion.", "Our list of phases has no other structure of this formula, so none was compared.", "r²SCAN puts the magnetic metals Cr, Fe and Co too low in energy beside many of their compounds, so one that has been made can seem unstable, most of all where that element is among its competing phases. In our tests, the formation energies of CoSb, Co₂P, Zr₂Co, HfCo₂, FeGe, FeSi and Cr₃Si lay about 0.1 to 0.2 eV per atom above measured ones, but those of Pt's alloys with Cr or Fe (CrPt₃, FePt, FePt₃ and Fe₃Pt) lay about as far below.", "r²SCAN can give a metal moments that are too large, or that the real one lacks, and can choose the wrong order."], "caution": "Some of these results are doubtful; see the notes after them.", "structure": {"cell": {"a": 5.966}, "sites": [["Ti", "4a", 0, 0, 0], ["Co", "4c", 0.25, 0.25, 0.25], ["Zn", "4d", 0.75, 0.75, 0.75], ["Al", "4b", 0.5, 0.5, 0.5]], "relaxed_in": "r²SCAN", "before_relaxation": {"source": "a calculated one from the Open Quantum Materials Database", "space_group": "F-43m", "cell": {"a": 5.981}, "sites": [["Ti", "4a", 0, 0, 0], ["Co", "4c", 0.25, 0.25, 0.25], ["Zn", "4d", 0.75, 0.75, 0.75], ["Al", "4b", 0.5, 0.5, 0.5]]}}, "values": {"formation_energy_eV_per_atom": -0.381, "energy_above_hull_meV_per_atom": 100, "cohesive_energy_eV_per_atom": 4.0, "band_gap_eV": 0.0, "states_at_fermi_level_per_eV_per_atom": 0.09, "unenhanced_sommerfeld_coefficient_mJ_per_K2_per_mol_of_atoms": 0.22, "density_g_per_cm3": 6.23, "volume_Å3_per_atom": 13.27, "magnetic_order": "antiferromagnetic", "kind_of_order_is_decided_in_this_method": true, "net_moment_μB_per_formula_unit": 0.0, "dimensions_of_bonding": 3, "is_polar": false, "nearest_neighbours_Å": {"Co–Al": 2.58, "Ti–Co": 2.58, "Ti–Zn": 2.58}, "neighbours": {"Ti": "4 Co at 2.58 Å, 4 Zn at 2.58 Å and 6 Al at 2.98 Å", "Co": "4 Ti at 2.58 Å, 4 Al at 2.58 Å and 6 Zn at 2.98 Å", "Zn": "4 Ti at 2.58 Å, 4 Al at 2.58 Å and 6 Co at 2.98 Å", "Al": "4 Co at 2.58 Å, 4 Zn at 2.58 Å and 6 Ti at 2.98 Å"}, "lowest_mixture_of_other_formulas": [{"formula": "Co2TiAl", "space_group": "Fm-3m", "share_of_atoms": 0.5, "formation_energy_eV_per_atom": -0.604, "structure_is_from": "the Materials Project"}, {"formula": "TiZn2Al", "space_group": "P4/mmm", "share_of_atoms": 0.5, "formation_energy_eV_per_atom": -0.357, "structure_is_from": "Alexandria"}], "energy_above_that_mixture_meV_per_atom": 100}, "notes_on_the_results": {"notes": ["The states at the Fermi level are averaged over about 0.1 eV. Its bands overlap so little that this average may be what gives it most of them, so they and the Sommerfeld coefficient are only rough.", "The formation energy is relative to ω-Ti (lower in r²SCAN than its usual form), ferromagnetic fcc Co (lower in r²SCAN than its usual form), hcp Zn and fcc Al.", "In its magnetic order, a distortion strains the crystal by up to 0.3%, which is averaged out in the structure that is given.", "It has no gap, as the valence and conduction bands overlap, by at least 0.12 eV."]}, "run_times": {"relaxation_and_ground_state": ["The learned potential PET-OMat, first guess at the structure, which DFT may not use (4 atoms): 11 s on 4 vCPUs (AMD EPYC).", "r²SCAN single point (4 atoms, 6×6×6 k-mesh, spin-polarised): 9 s on 4 vCPUs (AMD EPYC).", "r²SCAN relaxation (4 atoms, 9×9×9 k-mesh, spin-polarised, 2 steps): 16 s on 4 vCPUs (AMD EPYC).", "r²SCAN relaxation, 2 runs (spin-polarised, 5 steps): 10 s (8 atoms, 392 k-points) and 18 s (4 atoms, 16×16×16 k-mesh) on 16 vCPUs (AMD EPYC).", "r²SCAN single point, 10 runs (light settings): from 6 s (4 atoms, 9×9×9 k-mesh) to 33 s (16 atoms, 6×6×6 k-mesh, spin-polarised) on 4 vCPUs (AMD EPYC), summing to 2.7 min.", "r²SCAN single point (8 atoms, 2,048 k-points, spin-polarised): 28 s on 16 vCPUs (AMD EPYC).", "r²SCAN single point with band energies, 3 runs (8 atoms, 2,048 k-points, spin-polarised): from 17 s (bands at 10 k-points) to 31 s (bands at 663 k-points) on 16 vCPUs (AMD EPYC), summing to 75 s.", "Together these used 48 vCPU-minutes."]}}